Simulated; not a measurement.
{"formula": "CoSbS2", "space_group": "R-3m", "property": "electric field gradients and quadrupole couplings", "method": {"name": "r²SCAN", "program": "dft", "known_error": "In our tests on 74 crystals, 83 quadrupole couplings of various elements lay typically 10% from the measured ones, and within 25% four times in five, though small ones can be far off."}, "notes": ["The gradients are for atoms at rest. Vzz is the tensor's principal value of largest size. A coupling is the size of eQVzz/h, for the isotope's tabulated quadrupole moment Q (Stone, IAEA, INDC(NDS)-0833, 2021).", "Spin–orbit coupling is left out, which can move the gradients at and beside Sb. In our tests it moved some heavy elements' by next to nothing, and Bi's in Bi₂Se₃ by over half."], "caution": "Some of these results are doubtful; see the notes after them.", "values": {"sites": {"Co": {"Vzz_1e21_V_per_m2": 3.21, "asymmetry": 0.0, "isotope": "59Co", "quadrupole_coupling_size_MHz": 32.6, "highest_NQR_line_MHz": 6.99}, "Sb": {"Vzz_1e21_V_per_m2": 23.1, "asymmetry": 0.0, "Vzz_axis": "along c (towards a neighbouring S)", "isotope": "121Sb", "quadrupole_coupling_size_MHz": 303, "highest_NQR_line_MHz": 91.0}, "S": {"Vzz_1e21_V_per_m2": 4.04, "asymmetry": 0.0, "isotope": "33S", "quadrupole_coupling_size_MHz": 6.78, "highest_NQR_line_MHz": 3.39}}}, "structure": {"cell": {"a": 3.364, "c": 23.197}, "sites": [["Co", "3a", 0, 0, 0], ["Sb", "3b", 0, 0, 0.5], ["S", "6c", 0, 0, 0.3825]], "relaxed_in": "r²SCAN", "starting_structure": "a calculated one from the Alexandria database"}, "ground_state": {"method": "r²SCAN", "program": "dft", "energy_above_hull_meV_per_atom": 56, "magnetic_order": "none"}, "notes_on_the_results": {"notes": ["By Löwdin's projections, Sb's p orbital along the axis of Vzz holds 0.76 electrons, and the two across it 1.04 each on average. These counts move charge from anions to cations, so they compare only between sites with like neighbours, and to about 0.03 electron. In our tests such counts followed large changes of a gradient, but not always those of about 10%.", "At Co and S, a coarser mesh of k-points may change the gradient by up to a quarter, or by 0.04 × 10²¹ V/m² where it is small."]}, "run_times": {"this_property": ["r²SCAN single point with electric field gradients (4 atoms, 15,125 k-points): 18 s on 16 vCPUs (AMD EPYC).", "r²SCAN single point with electric field gradients (4 atoms, 5,776 k-points): 43 s on 4 vCPUs (AMD EPYC).", "r²SCAN single point (4 atoms, 3,200 k-points): 20 s on 4 vCPUs (Intel Xeon).", "Together these used 9.0 vCPU-minutes."]}}